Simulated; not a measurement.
{"formula": "NaCrSe2", "space_group": "R-3m", "property": "magnetic ordering temperature, exchange couplings and magnons", "method": {"name": "r²SCAN fit to collinear orders' energies, with a classical Monte Carlo", "program": "The DFT code and UppASD 6.0.2", "known_error": "On insulators in our tests, it came within a quarter of the measured ordering temperature for 8 of 17, and was mostly too high."}, "notes": ["These values belong to the calculated collinear order, which may well not be the real one, and another order would have others.", "The couplings are from the energies of collinear orders, with the relaxed crystal held. 14 runs were made, in cells of up to 16 atoms. The k-meshes have 30 to 64 points.", "The Curie–Weiss temperature is much rougher than an ordering temperature, and can have the wrong sign where couplings compete.", "A coupling's neighbours are the number of such pairs that an atom of its first site has, on average.", "With the same couplings, quantum spins S would have mean-field and Curie–Weiss temperatures (S + 1)/S times as large as these classical ones.", "For Cr, Mn, Fe and Ni, r²SCAN's couplings are about 1.2 to 2.2 times too strong (judging by Alaei et al., arXiv:2504.15764). Classical spins order too low, which partly hides that in the temperature.", "The remaining notes are on the crystal's structure and ground state.", "r²SCAN can choose the wrong magnetic order, or give one to a crystal that really has none."], "caution": "Some of these results are doubtful; see the notes after them.", "structure": {"cell": {"a": 3.762, "c": 20.287}, "sites": [["Na", "3a", 0, 0, 0], ["Cr", "3b", 0, 0, 0.5], ["Se", "6c", 0, 0, 0.2342]], "relaxed_in": "r²SCAN", "starting_structure": "a measured one from the Crystallography Open Database"}, "values": {"curie_temperature_K": 78, "mean_field_temperature_K": 232, "curie_weiss_temperature_K": 232, "model_keeps_the_order": true, "magnon_bandwidth_meV": 64, "mean_spins_with_what_they_induce_μB": {"Cr": 3.0}, "chief_couplings": [{"pair": "Cr–Cr", "distance_Å": 3.76, "neighbours": 6, "J_meV": 11.5}, {"pair": "Cr–Cr", "distance_Å": 6.52, "neighbours": 6, "J_meV": 0.47}, {"pair": "Cr–Cr", "distance_Å": 7.52, "neighbours": 6, "J_meV": -1.9}]}, "measured": ["The measured magnetic order is antiferromagnetic, in ferromagnetic layers stacked antiparallel along c, at 4.2 K, by neutron diffraction, on a powder (Engelsman et al., Journal of Solid State Chemistry, 1973).", "The measured Néel temperature is 39 K, by magnetic susceptibility, on a single crystal (Huang et al., arXiv:2210.03420, 2022).", "A real order can be non-collinear, or repeat over a longer distance than any of the few arrangements that are calculated.", "Measured: Curie-Weiss temperature 130 K."], "ground_state": {"method": "r²SCAN", "program": "dft", "energy_above_hull_meV_per_atom": 0, "magnetic_order": "ferromagnetic", "kind_of_order_is_decided_in_this_method": false}, "notes_on_the_results": {"notes": ["They are fitted to E = −Σ J e·e over pairs of unit vectors, so a positive J favours parallel spins. There are 4 couplings, out to 7.5 Å, which take in those of longer bonds. Of the couplings, 1 is too small to tell from none, and taken as none. The fit misses the energies by 0.62 meV per spin, where those energies span 49 meV per spin. So large a misfit could hide weak couplings that matter, so the results are rough.", "All of one atom's couplings add up to: Cr +60.1 meV.", "In the model this order is stable against every small turn, so no spiral, canting or other order lies lower.", "In one direction its order has next to no stiffness, since its layers or chains are hardly coupled or since couplings cancel, and a lone layer or chain of such spins never quite orders. So the Monte Carlo's figure is only an estimate: the temperature at which the order spreads across the finite sample that was simulated, or across one of its layers. Whether and where the real crystal orders would depend on its anisotropy and on quantum fluctuations, which are left out.", "The magnons are from linear spin-wave theory without anisotropy, and some spins twist almost freely, at least in one direction, so no stiffness is given for the long waves.", "The remaining notes are on the crystal's structure and ground state.", "The magnetic order is undecided, since the lowest states are too close to rank with confidence.", "The gap depends on the order: in r²SCAN and on the same k-points, another state, with opposed spins and no net moment, has a gap that is 0.25 eV wider.", "Without a U, the gap in r²SCAN of a compound with moments on an open d shell can be several times too narrow."]}, "run_times": {"this_property": ["r²SCAN single point, 14 runs (spin-polarised): from 5 s (8 atoms, 54 k-points) to 17 s (16 atoms, 36 k-points) on 4 vCPUs (AMD EPYC), summing to 2.6 min.", "UppASD, classical Heisenberg Monte Carlo temperature scan with the model's ground state and spin waves (1 spin and 9 couplings per cell, supercells of some thousands of spins): 57 s on 16 vCPUs (AMD EPYC).", "Together these used 26 vCPU-minutes."]}}